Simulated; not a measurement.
{"formula": "Zr3Ru2Ga4", "space_group": "C2/m", "property": "plasma frequency and Fermi velocity", "method": {"name": "r²SCAN", "program": "The DFT code and BoltzTraP2 26.3.1", "known_error": "In our tests on 28 metals, its plasma frequencies missed the measured ones by 13% in the median and were mostly too high, most of all in the magnets Fe and FeSn, at 1.7 and 2.6 times the measured."}, "notes": ["BoltzTraP2 interpolated the bands from 396 irreducible k-points. The sums over the Fermi surface are at 300 K, without spin–orbit coupling. The plasma frequency is Drude's, unscreened. All electrons are taken to have one mean free path λ, which isn't calculated. Correlations that make electrons heavier are left out."], "values": {"plasma_frequency_eV": 2.96, "rms_fermi_velocity_1e5_m_per_s": 2.93, "resistivity_times_mean_free_path_1e-16_ohm_m2": 18.6, "lowest_plasma_frequency_eV": 2.35, "highest_plasma_frequency_eV": 3.52, "resistivity_times_mean_free_path_along_best_axis_1e-16_ohm_m2": 13.7, "resistivity_times_mean_free_path_along_worst_axis_1e-16_ohm_m2": 26.1}, "structure": {"cell": {"a": 10.262, "b": 4.183, "c": 7.999, "beta": 113.55}, "sites": [["Zr", "2a", 0, 0, 0], ["Zr", "4i", 0.3528, 0, 0.319], ["Ru", "4i", 0.3224, 0, 0.6501], ["Ga", "4i", 0.07, 0, 0.3919], ["Ga", "4i", 0.2872, 0, 0.9374]], "relaxed_in": "r²SCAN", "starting_structure": "a calculated one from the Alexandria database"}, "ground_state": {"method": "r²SCAN", "program": "dft", "energy_above_hull_meV_per_atom": 91, "magnetic_order": "none"}, "notes_on_the_results": {"notes": ["The plasma frequency is 3.52 eV along b, 2.90 at 2° from [10−1] and 2.35 at 17° from [101], with a root mean square of 2.96. On their own k-mesh, these sums have 0.69 states per eV and atom at the Fermi level.", "The resistivity times λ is 13.7 × 10⁻¹⁶ Ω m² along b, 20.0 at 20° from a and 26.1 at 20° from the normal to the ab plane, with a harmonic mean of 18.6."]}, "run_times": {"this_property": ["r²SCAN single point with band energies, 3 runs (9 atoms, 288 k-points): from 8 s (bands at 128 k-points) to 16 s (bands at 320 k-points) on 16 vCPUs (AMD EPYC), summing to 38 s.", "BoltzTraP2, band interpolation and Boltzmann transport, 2 runs (9 atoms, 7 bands): 3 s (128 irreducible k-points) and 4 s (396 irreducible k-points) on 4 vCPUs (AMD EPYC).", "Together these used 11 vCPU-minutes."]}}